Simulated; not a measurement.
{"formula": "Mn4B2S6O25", "space_group": "P-3", "property": "infrared spectrum", "method": {"name": "r²SCAN+U (U = 1.7 eV on Mn), from the harmonic vibrations at Γ and the Born charges, with those charges from Berry phases, and with the electronic permittivity in HSE06", "program": "dft", "known_error": "In our tests of r²SCAN on 200 measured infrared and Raman lines of 41 crystals, half of the frequencies were within 1.6% and nine in ten within 7%, soft ones worst, but no intensity was compared with a measurement; none of those tests was on a magnet."}, "notes": ["In our tests HSE06's electronic permittivity was 5% below the measured one in MnO, and 7 to 25% below PBEsol+U's in four oxides.", "By symmetry, the optical modes are 18Ag + 18Eg, seen in Raman spectra alone; and 18Au + 18Eu, seen in infrared spectra alone.", "Only a few kinds of bond are examined in naming a mode's motion, so it may also stretch others.", "The lines are at their harmonic, transverse frequencies. Stability away from Γ wasn't calculated. Intensities are areas, averaged over directions and for a mole of the formula as it's written. A relative one has the largest as 100, and is null where symmetry forbids the line. Brackets give the direction of the field that is absorbed. Only the main shares of the kinetic energy are given.", "The remaining notes are on the crystal's structure and ground state.", "In our tests on oxides of divalent Mn or Ni, the gap in r²SCAN with a U was mostly too narrow, by up to 1.8 eV.", "r²SCAN+U can choose the wrong magnetic order, or give one to a crystal that really has none."], "structure": {"cell": {"a": 8.132, "c": 7.786}, "sites": [["Mn", "2d", "1/3", "2/3", 0.0441], ["Mn", "2d", "1/3", "2/3", 0.4571], ["B", "2c", 0, 0, 0.1738], ["S", "6g", 0.0387, 0.345, 0.7509], ["O", "1a", 0, 0, 0], ["O", "6g", 0.0605, 0.87, 0.2535], ["O", "6g", 0.1178, 0.6109, 0.2506], ["O", "6g", 0.1502, 0.4146, 0.9082], ["O", "6g", 0.1535, 0.418, 0.5963]], "relaxed_in": "r²SCAN+U (U = 1.7 eV on Mn)", "starting_structure": "a calculated one from the Open Quantum Materials Database"}, "values": {"infrared_active_lines": 36, "strongest_line_cm-1": 1151, "its_intensity_km_per_mol": 5108, "total_intensity_km_per_mol": 28761, "highest_polar_longitudinal_frequency_cm-1": 1455, "lines": [{"frequency_cm-1": 72, "symmetry": "Eu (⊥ c)", "relative_intensity": 0, "raman_active": false, "kinetic_energy": "O 71%, S 20%", "motion": "bends B₂S₆O₂₅ groups"}, {"frequency_cm-1": 75, "symmetry": "Ag", "relative_intensity": null, "raman_active": true, "kinetic_energy": "O 81%", "motion": "bends B₂S₆O₂₅ groups"}, {"frequency_cm-1": 82, "symmetry": "Eg", "relative_intensity": null, "raman_active": true, "kinetic_energy": "O 79%, S 16%"}, {"frequency_cm-1": 101, "symmetry": "Eu (⊥ c)", "relative_intensity": 0, "raman_active": false, "kinetic_energy": "O 69%, Mn 29%", "motion": "bends B₂S₆O₂₅ groups"}, {"frequency_cm-1": 105, "symmetry": "Eg", "relative_intensity": null, "raman_active": true, "kinetic_energy": "O 55%, Mn 30%"}, {"frequency_cm-1": 127, "symmetry": "Eg", "relative_intensity": null, "raman_active": true, "kinetic_energy": "O 44%, Mn 39%, S 15%", "motion": "bends B₂S₆O₂₅ groups"}, {"frequency_cm-1": 131, "symmetry": "Ag", "relative_intensity": null, "raman_active": true, "kinetic_energy": "O 46%, Mn 30%, S 24%", "motion": "turns B₂S₆O₂₅ groups"}, {"frequency_cm-1": 132, "symmetry": "Au (∥ c)", "relative_intensity": 3, "raman_active": false, "kinetic_energy": "O 79%, Mn 19%", "motion": "bends B₂S₆O₂₅ groups"}, {"frequency_cm-1": 137, "symmetry": "Eg", "relative_intensity": null, "raman_active": true, "kinetic_energy": "O 61%, Mn 21%, S 18%", "motion": "bends B₂S₆O₂₅ groups"}, {"frequency_cm-1": 141, "symmetry": "Ag", "relative_intensity": null, "raman_active": true, "kinetic_energy": "O 47%, Mn 46%"}, {"frequency_cm-1": 154, "symmetry": "Eu (⊥ c)", "relative_intensity": 1, "raman_active": false, "kinetic_energy": "O 61%, Mn 30%", "motion": "bends B₂S₆O₂₅ groups"}, {"frequency_cm-1": 157, "symmetry": "Au (∥ c)", "relative_intensity": 0, "raman_active": false, "kinetic_energy": "O 66%, Mn 19%", "motion": "bends B₂S₆O₂₅ groups"}, {"frequency_cm-1": 161, "symmetry": "Eu (⊥ c)", "relative_intensity": 4, "raman_active": false, "kinetic_energy": "O 82%", "motion": "bends B₂S₆O₂₅ groups"}, {"frequency_cm-1": 168, "symmetry": "Eg", "relative_intensity": null, "raman_active": true, "kinetic_energy": "O 68%, Mn 26%", "motion": "bends B₂S₆O₂₅ groups"}, {"frequency_cm-1": 188, "symmetry": "Au (∥ c)", "relative_intensity": 0, "raman_active": false, "kinetic_energy": "O 77%", "motion": "bends B₂S₆O₂₅ groups"}, {"frequency_cm-1": 193, "symmetry": "Ag", "relative_intensity": null, "raman_active": true, "kinetic_energy": "O 59%, Mn 29%"}, {"frequency_cm-1": 194, "symmetry": "Eu (⊥ c)", "relative_intensity": 13, "raman_active": false, "kinetic_energy": "O 53%, Mn 42%"}, {"frequency_cm-1": 201, "symmetry": "Eu (⊥ c)", "relative_intensity": 10, "raman_active": false, "kinetic_energy": "O 48%, Mn 44%"}, {"frequency_cm-1": 204, "symmetry": "Eg", "relative_intensity": null, "raman_active": true, "kinetic_energy": "O 46%, Mn 45%"}, {"frequency_cm-1": 205, "symmetry": "Ag", "relative_intensity": null, "raman_active": true, "kinetic_energy": "O 55%, Mn 29%, S 15%", "motion": "bends B₂S₆O₂₅ groups"}, {"frequency_cm-1": 207, "symmetry": "Au (∥ c)", "relative_intensity": 0, "raman_active": false, "kinetic_energy": "O 56%, S 21%, Mn 21%", "motion": "bends B₂S₆O₂₅ groups"}, {"frequency_cm-1": 213, "symmetry": "Au (∥ c)", "relative_intensity": 10, "raman_active": false, "kinetic_energy": "O 56%, Mn 40%", "motion": "stretches Mn–O"}, {"frequency_cm-1": 254, "symmetry": "Ag", "relative_intensity": null, "raman_active": true, "kinetic_energy": "Mn 41%, O 41%, S 18%", "motion": "stretches Mn–O"}, {"frequency_cm-1": 273, "symmetry": "Au (∥ c)", "relative_intensity": 0, "raman_active": false, "kinetic_energy": "Mn 57%, O 34%"}, {"frequency_cm-1": 278, "symmetry": "Ag", "relative_intensity": null, "raman_active": true, "kinetic_energy": "O 87%", "motion": "bends B₂S₆O₂₅ groups"}, {"frequency_cm-1": 281, "symmetry": "Eg", "relative_intensity": null, "raman_active": true, "kinetic_energy": "O 68%, Mn 21%", "motion": "bends B₂S₆O₂₅ groups"}, {"frequency_cm-1": 292, "symmetry": "Au (∥ c)", "relative_intensity": 0, "raman_active": false, "kinetic_energy": "O 85%", "motion": "bends B₂S₆O₂₅ groups"}, {"frequency_cm-1": 302, "symmetry": "Eu (⊥ c)", "relative_intensity": 9, "raman_active": false, "kinetic_energy": "O 77%", "motion": "bends B₂S₆O₂₅ groups"}, {"frequency_cm-1": 323, "symmetry": "Eg", "relative_intensity": null, "raman_active": true, "kinetic_energy": "O 81%", "motion": "bends B₂S₆O₂₅ groups"}, {"frequency_cm-1": 329, "symmetry": "Ag", "relative_intensity": null, "raman_active": true, "kinetic_energy": "O 88%", "motion": "bends B₂S₆O₂₅ groups"}, {"frequency_cm-1": 358, "symmetry": "Eu (⊥ c)", "relative_intensity": 0, "raman_active": false, "kinetic_energy": "O 91%", "motion": "bends B₂S₆O₂₅ groups"}, {"frequency_cm-1": 423, "symmetry": "Au (∥ c)", "relative_intensity": 7, "raman_active": false, "kinetic_energy": "O 85%", "motion": "bends B₂S₆O₂₅ groups"}, {"frequency_cm-1": 438, "symmetry": "Eu (⊥ c)", "relative_intensity": 2, "raman_active": false, "kinetic_energy": "O 98%", "motion": "bends B₂S₆O₂₅ groups"}, {"frequency_cm-1": 444, "symmetry": "Eg", "relative_intensity": null, "raman_active": true, "kinetic_energy": "O 97%", "motion": "bends B₂S₆O₂₅ groups"}, {"frequency_cm-1": 460, "symmetry": "Ag", "relative_intensity": null, "raman_active": true, "kinetic_energy": "O 98%", "motion": "bends B₂S₆O₂₅ groups"}, {"frequency_cm-1": 461, "symmetry": "Au (∥ c)", "relative_intensity": 0, "raman_active": false, "kinetic_energy": "O 95%", "motion": "bends B₂S₆O₂₅ groups"}, {"frequency_cm-1": 485, "symmetry": "Eg", "relative_intensity": null, "raman_active": true, "kinetic_energy": "O 92%", "motion": "bends B₂S₆O₂₅ groups"}, {"frequency_cm-1": 494, "symmetry": "Eu (⊥ c)", "relative_intensity": 10, "raman_active": false, "kinetic_energy": "O 91%", "motion": "bends B₂S₆O₂₅ groups"}, {"frequency_cm-1": 496, "symmetry": "Ag", "relative_intensity": null, "raman_active": true, "kinetic_energy": "O 95%", "motion": "bends B₂S₆O₂₅ groups"}, {"frequency_cm-1": 546, "symmetry": "Eu (⊥ c)", "relative_intensity": 33, "raman_active": false, "kinetic_energy": "O 58%, S 24%, B 18%", "motion": "bends B₂S₆O₂₅ groups"}, {"frequency_cm-1": 559, "symmetry": "Eg", "relative_intensity": null, "raman_active": true, "kinetic_energy": "O 58%, S 23%, B 18%", "motion": "bends B₂S₆O₂₅ groups"}, {"frequency_cm-1": 562, "symmetry": "Au (∥ c)", "relative_intensity": 0, "raman_active": false, "kinetic_energy": "O 65%, B 19%, S 16%", "motion": "bends B₂S₆O₂₅ groups"}, {"frequency_cm-1": 600, "symmetry": "Au (∥ c)", "relative_intensity": 2, "raman_active": false, "kinetic_energy": "O 74%, S 26%", "motion": "bends B₂S₆O₂₅ groups"}, {"frequency_cm-1": 606, "symmetry": "Eg", "relative_intensity": null, "raman_active": true, "kinetic_energy": "O 75%, S 25%", "motion": "bends B₂S₆O₂₅ groups"}, {"frequency_cm-1": 609, "symmetry": "Ag", "relative_intensity": null, "raman_active": true, "kinetic_energy": "O 75%, S 24%", "motion": "bends B₂S₆O₂₅ groups"}, {"frequency_cm-1": 609, "symmetry": "Eu (⊥ c)", "relative_intensity": 9, "raman_active": false, "kinetic_energy": "O 74%, S 25%", "motion": "bends B₂S₆O₂₅ groups"}, {"frequency_cm-1": 618, "symmetry": "Au (∥ c)", "relative_intensity": 8, "raman_active": false, "kinetic_energy": "O 72%, S 28%", "motion": "bends B₂S₆O₂₅ groups"}, {"frequency_cm-1": 629, "symmetry": "Ag", "relative_intensity": null, "raman_active": true, "kinetic_energy": "O 77%, S 22%", "motion": "bends B₂S₆O₂₅ groups"}, {"frequency_cm-1": 646, "symmetry": "Eg", "relative_intensity": null, "raman_active": true, "kinetic_energy": "O 74%, S 21%", "motion": "bends B₂S₆O₂₅ groups"}, {"frequency_cm-1": 651, "symmetry": "Eu (⊥ c)", "relative_intensity": 5, "raman_active": false, "kinetic_energy": "O 75%, S 20%", "motion": "bends B₂S₆O₂₅ groups"}, {"frequency_cm-1": 670, "symmetry": "Ag", "relative_intensity": null, "raman_active": true, "kinetic_energy": "O 69%, S 28%"}, {"frequency_cm-1": 751, "symmetry": "Au (∥ c)", "relative_intensity": 7, "raman_active": false, "kinetic_energy": "O 66%, B 18%, S 16%"}, {"frequency_cm-1": 813, "symmetry": "Eu (⊥ c)", "relative_intensity": 75, "raman_active": false, "kinetic_energy": "B 51%, O 46%", "motion": "stretches B–O antisymmetrically"}, {"frequency_cm-1": 815, "symmetry": "Eg", "relative_intensity": null, "raman_active": true, "kinetic_energy": "B 56%, O 42%", "motion": "stretches B–O antisymmetrically"}, {"frequency_cm-1": 978, "symmetry": "Eu (⊥ c)", "relative_intensity": 72, "raman_active": false, "kinetic_energy": "O 79%, S 21%", "motion": "stretches S–O"}, {"frequency_cm-1": 984, "symmetry": "Eg", "relative_intensity": null, "raman_active": true, "kinetic_energy": "O 80%, S 19%", "motion": "stretches S–O"}, {"frequency_cm-1": 1023, "symmetry": "Ag", "relative_intensity": null, "raman_active": true, "kinetic_energy": "O 89%", "motion": "stretches S–O symmetrically"}, {"frequency_cm-1": 1034, "symmetry": "Au (∥ c)", "relative_intensity": 9, "raman_active": false, "kinetic_energy": "O 88%"}, {"frequency_cm-1": 1051, "symmetry": "Eg", "relative_intensity": null, "raman_active": true, "kinetic_energy": "O 62%, S 30%", "motion": "stretches S–O"}, {"frequency_cm-1": 1058, "symmetry": "Eu (⊥ c)", "relative_intensity": 44, "raman_active": false, "kinetic_energy": "O 65%, S 26%", "motion": "stretches S–O"}, {"frequency_cm-1": 1060, "symmetry": "Au (∥ c)", "relative_intensity": 4, "raman_active": false, "kinetic_energy": "O 73%, S 26%", "motion": "stretches S–O symmetrically"}, {"frequency_cm-1": 1123, "symmetry": "Ag", "relative_intensity": null, "raman_active": true, "kinetic_energy": "O 51%, S 37%", "motion": "stretches S–O antisymmetrically"}, {"frequency_cm-1": 1145, "symmetry": "Eg", "relative_intensity": null, "raman_active": true, "kinetic_energy": "O 61%, S 36%", "motion": "stretches S–O"}, {"frequency_cm-1": 1151, "symmetry": "Eu (⊥ c)", "relative_intensity": 100, "raman_active": false, "kinetic_energy": "O 60%, S 38%", "motion": "stretches S–O antisymmetrically"}, {"frequency_cm-1": 1172, "symmetry": "Ag", "relative_intensity": null, "raman_active": true, "kinetic_energy": "O 54%, S 33%", "motion": "stretches S–O"}, {"frequency_cm-1": 1192, "symmetry": "Ag", "relative_intensity": null, "raman_active": true, "kinetic_energy": "B 54%, O 36%", "motion": "stretches B–O"}, {"frequency_cm-1": 1196, "symmetry": "Eg", "relative_intensity": null, "raman_active": true, "kinetic_energy": "O 57%, S 43%", "motion": "stretches S–O antisymmetrically"}, {"frequency_cm-1": 1203, "symmetry": "Eu (⊥ c)", "relative_intensity": 0, "raman_active": false, "kinetic_energy": "O 56%, S 44%", "motion": "stretches S–O antisymmetrically"}, {"frequency_cm-1": 1224, "symmetry": "Au (∥ c)", "relative_intensity": 79, "raman_active": false, "kinetic_energy": "O 58%, S 42%", "motion": "stretches S–O antisymmetrically"}, {"frequency_cm-1": 1235, "symmetry": "Au (∥ c)", "relative_intensity": 21, "raman_active": false, "kinetic_energy": "O 60%, S 40%", "motion": "stretches S–O antisymmetrically"}, {"frequency_cm-1": 1285, "symmetry": "Ag", "relative_intensity": null, "raman_active": true, "kinetic_energy": "O 52%, S 42%", "motion": "stretches S–O antisymmetrically"}, {"frequency_cm-1": 1421, "symmetry": "Au (∥ c)", "relative_intensity": 24, "raman_active": false, "kinetic_energy": "O 66%, B 29%", "motion": "stretches B–O antisymmetrically"}]}, "ground_state": {"method": "r²SCAN+U", "program": "dft", "energy_above_hull_meV_per_atom": 0, "magnetic_order": "ferrimagnetic"}, "notes_on_the_results": {"notes": ["The Born charges, as means over directions and each element's atoms, are 2.59 for Mn, 2.93 for B, 3.82 for S and −1.56 for O. A line's dipole needn't follow from the mean Born charges, since their principal values run from −3.17 to −0.83 for O.", "The remaining notes are on the crystal's structure and ground state.", "Its opposed Mn moments are equal, as in an antiferromagnet, and it counts as ferrimagnetic only because no symmetry relates their sites."]}, "run_times": {"this_property": ["r²SCAN+U finite-difference Γ-point phonons with their ground state (37 atoms, 3×3×3 k-mesh, spin-polarised): 10 min on 16 vCPUs (AMD EPYC).", "r²SCAN+U single point with Berry-phase polarisation, 38 runs (37 atoms, 3×3×3 k-mesh, spin-polarised): 11 to 28 s each on 16 vCPUs (AMD EPYC), summing to 14 min.", "HSE06 single point (37 atoms, 9 k-points, spin-polarised): 35 s on 16 vCPUs (AMD EPYC).", "HSE06 DFPT permittivity and Born charges with their ground state (37 atoms, 9 k-points, further k-points of its own for the field's response, spin-polarised): 4.2 min on 32 vCPUs (AMD EPYC).", "Together these used 8.9 vCPU-hours."]}}